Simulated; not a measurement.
{"formula": "AgCdInF6", "space_group": "P4_2nm", "property": "spin–orbit splittings at the band edges", "method": {"name": "r²SCAN with spin–orbit coupling", "program": "dft", "known_error": "In our tests on 11 semiconductors with no atom heavier than tellurium, r²SCAN's split-off energies were typically 5% under the measured ones (in Carrier and Wei, arXiv:cond-mat/0403409), while its gaps are usually too narrow, and its spin splittings have had only one test against measurement (Sakano et al., arXiv:1205.3005)."}, "notes": ["The bands, and so the gap, were made self-consistent with spin–orbit coupling, with no atom moved.", "The remaining notes are on the crystal's structure and ground state.", "r²SCAN puts Cu's and Ag's filled d levels too high, so such a compound's gap is typically 1 to 2 eV too narrow, and can close."], "values": {"r²SCAN_gap_without_the_coupling_eV": 1.48, "r²SCAN_gap_with_the_coupling_eV": 1.43, "valence_top_at": "R", "conduction_bottom_at": "Γ", "valence_spin_splitting_meV": 0, "valence_spin_splitting_coefficient_α_eV_Å": "under 0.05", "conduction_spin_splitting_meV": 0, "conduction_spin_splitting_coefficient_α_eV_Å": "under 0.05"}, "structure": {"cell": {"a": 5.184, "c": 10.43}, "sites": [["Ag", "2a", 0, 0, 0], ["Cd", "2a", 0, 0, 0.3309], ["In", "2a", 0, 0, 0.666], ["F", "4c", 0.1778, 0.1778, 0.5085], ["F", "4c", 0.1997, 0.1997, 0.8084], ["F", "4c", 0.217, 0.217, 0.1795]], "relaxed_in": "r²SCAN", "starting_structure": "a calculated one from the Alexandria database"}, "ground_state": {"method": "r²SCAN", "program": "dft", "energy_above_hull_meV_per_atom": 33, "magnetic_order": "none"}, "notes_on_the_results": {"notes": ["Without the coupling, neither edge is a threefold level that lies clear of the other bands, so no split-off energy is given.", "Spins at the valence edge: the band's two branches lie within 1 meV of each other. Near R they have no splitting that is linear in k, or one with a coefficient under 0.05 eV Å. The fit gives about 0.017, which is too small to be resolved here.", "Spins at the conduction edge: the band's two branches lie within 1 meV of each other. Near Γ they have no splitting that is linear in k, or one with a coefficient under 0.05 eV Å."]}, "run_times": {"this_property": ["r²SCAN+SOC single point with band energies (18 atoms, 75 k-points, with a search for the band edges over many further k-points): 92 s on 16 vCPUs (Intel Xeon)."]}}